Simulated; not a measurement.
{"material": "amorphous SiO₂/largely crystalline HfO₂ with an oxide layer of 75% P and 25% Ba", "family": "dipole layers between amorphous silica and largely crystalline hafnia", "design": {"dopant": "P", "codopant": "Ba", "share": 25}, "added_cations_1e14_per_cm2": {"Ba": 1.81, "P": 5.44}, "method": "Learned potentials made this structure. NEP89 quenched the two films, and PET-MAD relaxed them, and then, with every mass set to 25 u, melted the middle of the stack at 5000 K, held it at 3200 K for 4.5 ps, cooled it to 1400 K in 9 ps and then to 100 K, and relaxed it. r²SCAN at 500 eV (PAW, Γ point, dipole correction) then relaxed it for up to 12 steps, towards 0.12 eV/Å. Atoms tagged 0 stayed where the potentials put them, and those tagged 2 moved as one body. The undoped stacks' and crystalline oxides' values were calculated beforehand in the DFT code, with the same PAW files. A threshold shift is the vacuum step of a blank, which is the same stack with a layer of HfO₂, less this stack's. In trials with P alone, no chain of bonds joined the silica to the hafnia in 3 of 16 cells. The shift of such a cell is that of two separate faces with the oxide between them, and not of a bonded gate stack.", "check_against_measurements": "This method missed its check: for six elements, differences between mean shifts were 0.32 V off, where 0.25 was allowed and predicting no change gives 0.44. That supports a large change's direction, and not its size. The other quantities are unchecked. No measured shift was compared for Ba. No measured shift was compared for P.", "limits": "There is no silicon channel, gate metal or fixed charge, and the layer was put at the interface by hand. The potentials have no explicit long-range electrostatics. PET-MAD's energies favour large dipoles more than r²SCAN's do, so it probably exaggerates differences between layers. The slab's free faces can set its gap. The melt's height is fixed by an assumed volume for each oxide, which the added thickness mostly repeats.", "note": "This is one small glass. Its step scatters from glass to glass by 0.6 to 1.2 V, depending on the layer, so only the mean of many is a prediction. A state's shares are as the DFT code divides it among the atoms, and another division would give other shares.", "zero_of_the_shifts": "The blank only adds HfO₂ to HfO₂, which should shift nothing, yet its vacuum step lies 0.26 ± 0.05 V from that of the stack with no layer, for an unknown cause. So the zero of these shifts is unsure by about that much, and those from the blank were mostly more negative than the measured ones.", "threshold_shift_of_all_cells_V": {"mean": -0.817, "standard_error": 0.097, "cells": 127, "mean_from_the_stack_with_no_layer": -0.553}, "r2SCAN": {"vacuum_step_hafnia_less_silica_eV": -2.655, "slab_gap_eV": 2.353, "highest_filled_state_shares": {"O": 0.95, "Si": 0.04, "Hf": 0.0, "P": 0.0, "Ba": 0.01}, "lowest_empty_state_shares": {"O": 0.42, "Si": 0.0, "Hf": 0.58, "P": 0.0, "Ba": 0.0}, "threshold_shift_V": 1.066, "largest_force_left_eV_per_angstrom": 0.067, "dopants": {"Ba": {"effective_coordination_number": 4.65, "oxygen_bond_angstrom": 2.678, "share_of_its_oxygens_on_Si": 0.27, "share_of_its_oxygens_on_Hf": 0.45}, "P": {"effective_coordination_number": 3.91, "oxygen_bond_angstrom": 1.539, "share_of_its_oxygens_on_Si": 0.09, "share_of_its_oxygens_on_Hf": 0.7}}, "Si_O_Si_bridges": 46, "oxygens_on_one_Si": 4, "O_O_bonds": 0}, "structure_from_the_learned_potentials": {"cell_angstrom": [10.5, 10.5, 30.0], "elements": "O Si O O Si O O O O O O O Si Si O O Si Si O O Si O O O O O O Si Si O Si Si O Si Si Si O Si O O O Si Si O O O O O Si Si O O Si Si O O O O O O Si O O O O Si O O O O Si O O O O Hf O O Hf O O O O O O O Hf O O O O O O Hf O O O O Hf O O O Hf Hf O O Hf Hf O O O O O O O O Hf O Hf O Hf Hf O Hf O Hf O Hf O Hf Hf O Hf O O Hf O Hf Hf O O Hf O Hf O O O O O O P O P O P P Ba P O O O O Ba P O O O O O", "tags": "1110101000100111000001001001111110110001010111110001001000010100101100101222221122111122212121221122121111222111111212221222212121112121222112111111111111111111111111111", "positions_angstrom": [[2.615, 6.782, 14.621], [1.566, 6.647, 10.625], [0.204, 1.512, 10.506], [10.174, 3.996, 5.182], [4.601, 1.436, 11.387], [6.128, 1.006, 5.659], [5.536, 1.458, 10.063], [4.032, 7.667, 8.283], [0.287, 7.834, 7.497], [8.171, 8.088, 7.847], [8.256, 1.28, 14.037], [9.475, 1.37, 5.573], [5.433, 10.312, 6.554], [3.018, 4.433, 9.436], [9.56, 8.76, 9.852], [10.441, 8.834, 12.362], [9.619, 8.668, 8.247], [2.504, 10.096, 6.815], [2.319, 4.42, 5.56], [2.261, 8.677, 6.013], [0.765, 8.012, 5.953], [6.79, 7.02, 9.838], [1.303, 0.606, 6.442], [10.314, 9.224, 5.342], [8.398, 7.217, 11.886], [5.412, 8.695, 6.236], [7.575, 3.194, 5.483], [3.209, 6.688, 13.098], [4.79, 9.06, 11.9], [4.276, 4.78, 10.416], [6.916, 6.88, 11.43], [9.304, 2.355, 10.391], [9.768, 3.811, 9.776], [4.936, 7.294, 6.979], [4.989, 4.543, 11.856], [1.682, 2.105, 11.102], [6.409, 2.52, 7.786], [6.594, 1.3, 8.847], [6.242, 6.45, 7.426], [2.14, 3.224, 9.995], [8.523, 5.543, 8.405], [9.728, 7.953, 11.286], [10.264, 0.127, 6.226], [8.086, 1.553, 9.584], [1.756, 7.449, 16.829], [2.133, 8.099, 10.227], [6.41, 5.363, 11.793], [6.056, 8.078, 12.115], [9.132, 2.937, 5.89], [0.816, 5.0, 5.814], [6.099, 10.469, 8.036], [2.06, 5.711, 9.44], [6.217, 2.586, 6.16], [9.75, 4.507, 8.279], [2.113, 6.18, 12.068], [9.269, 3.171, 7.494], [0.504, 5.069, 7.412], [4.152, 6.164, 6.102], [0.719, 6.55, 5.249], [4.433, 9.174, 10.323], [3.755, 4.588, 6.333], [4.305, 5.446, 13.11], [2.544, 9.824, 8.407], [3.454, 4.271, 7.896], [10.489, 6.611, 10.709], [7.463, 6.754, 8.418], [4.87, 2.922, 12.1], [1.424, 2.362, 12.626], [3.888, 0.28, 6.413], [4.923, 3.544, 5.834], [3.29, 8.694, 9.297], [9.679, 10.195, 7.689], [0.165, 10.159, 19.009], [2.831, 2.32, 22.798], [0.105, 2.311, 22.993], [4.235, 7.561, 23.289], [2.863, 0.562, 24.75], [8.115, 0.563, 24.75], [2.139, 5.998, 20.673], [3.993, 7.348, 21.211], [0.099, 5.808, 22.998], [8.109, 4.062, 24.764], [3.03, 9.034, 18.623], [6.903, 0.648, 20.982], [1.481, 3.977, 20.214], [8.385, 0.007, 16.902], [9.482, 4.058, 23.289], [2.859, 4.06, 24.759], [0.424, 0.556, 24.808], [9.04, 7.604, 21.134], [2.823, 5.805, 22.801], [5.601, 6.805, 18.302], [8.072, 5.806, 22.803], [8.284, 5.716, 20.664], [8.082, 2.322, 22.803], [0.106, 9.306, 22.99], [3.963, 0.633, 21.063], [8.811, 4.975, 18.87], [1.573, 2.31, 24.381], [8.112, 7.559, 24.754], [2.889, 3.583, 17.289], [5.671, 7.566, 24.818], [5.188, 5.614, 19.838], [0.938, 8.185, 18.499], [0.647, 6.202, 19.098], [9.331, 4.0, 21.226], [4.235, 4.062, 23.288], [6.824, 2.314, 24.386], [5.352, 9.31, 22.997], [5.658, 0.076, 17.659], [9.479, 0.684, 21.052], [2.085, 9.276, 15.13], [3.308, 5.911, 19.235], [6.634, 6.954, 20.679], [5.348, 9.211, 19.888], [0.421, 7.559, 24.813], [7.014, 1.523, 16.896], [5.675, 0.562, 24.811], [9.487, 7.557, 23.286], [5.668, 4.062, 24.817], [7.365, 8.849, 20.851], [4.241, 0.564, 23.285], [2.86, 7.559, 24.756], [6.819, 5.811, 24.389], [5.356, 2.315, 22.996], [5.513, 0.73, 19.587], [5.348, 5.814, 23.002], [3.276, 9.106, 20.623], [2.83, 9.309, 22.8], [7.993, 2.512, 20.623], [0.08, 4.309, 18.622], [1.396, 1.15, 20.482], [1.572, 9.306, 24.381], [9.598, 8.317, 17.46], [8.082, 9.309, 22.801], [2.85, 2.578, 20.7], [0.418, 4.058, 24.815], [9.492, 0.558, 23.283], [6.822, 9.311, 24.383], [1.547, 8.022, 20.51], [7.043, 1.991, 18.813], [1.568, 5.806, 24.385], [6.795, 4.207, 20.597], [5.059, 8.569, 17.772], [5.146, 2.487, 16.643], [4.1, 8.054, 16.091], [8.734, 2.681, 11.96], [7.951, 9.293, 19.033], [9.911, 2.17, 19.22], [7.08, 8.386, 16.869], [9.157, 4.076, 15.729], [3.044, 1.142, 11.01], [0.008, 0.875, 19.898], [9.513, 3.428, 14.32], [4.262, 3.186, 17.714], [8.261, 2.676, 13.468], [6.03, 5.326, 15.567], [2.594, 7.985, 15.649], [8.122, 3.098, 16.398], [4.011, 4.167, 21.157], [3.677, 8.207, 12.748], [5.019, 0.126, 12.327], [0.387, 0.29, 13.723], [8.275, 9.08, 17.513], [8.548, 5.428, 15.598], [4.073, 2.19, 18.998], [5.204, 4.273, 18.245], [7.059, 3.518, 13.751], [10.422, 4.022, 16.619]]}, "structure_after_r2SCAN": {"cell_angstrom": [10.5, 10.5, 30.0], "elements": "O Si O O Si O O O O O O O Si Si O O Si Si O O Si O O O O O O Si Si O Si Si O Si Si Si O Si O O O Si Si O O O O O Si Si O O Si Si O O O O O O Si O O O O Si O O O O Si O O O O Hf O O Hf O O O O O O O Hf O O O O O O Hf O O O O Hf O O O Hf Hf O O Hf Hf O O O O O O O O Hf O Hf O Hf Hf O Hf O Hf O Hf O Hf Hf O Hf O O Hf O Hf Hf O O Hf O Hf O O O O O O P O P O P P Ba P O O O O Ba P O O O O O", "tags": "1110101000100111000001001001111110110001010111110001001000010100101100101222221122111122212121221122121111222111111212221222212121112121222112111111111111111111111111111", "positions_angstrom": [[2.698, 6.751, 14.494], [1.581, 6.646, 10.588], [0.287, 1.453, 10.313], [10.174, 3.996, 5.182], [4.641, 1.436, 11.387], [6.128, 1.006, 5.659], [5.607, 1.467, 10.099], [4.032, 7.667, 8.283], [0.287, 7.834, 7.497], [8.171, 8.088, 7.847], [8.195, 1.446, 14.155], [9.475, 1.37, 5.573], [5.433, 10.312, 6.554], [3.027, 4.431, 9.428], [9.572, 8.751, 9.86], [10.472, 8.82, 12.378], [9.619, 8.668, 8.247], [2.504, 10.096, 6.815], [2.319, 4.42, 5.56], [2.261, 8.677, 6.013], [0.765, 8.012, 5.953], [6.802, 7.077, 9.829], [1.303, 0.606, 6.442], [10.314, 9.224, 5.342], [8.423, 7.214, 11.907], [5.412, 8.695, 6.236], [7.575, 3.194, 5.483], [3.282, 6.649, 12.983], [4.825, 9.066, 11.859], [4.321, 4.759, 10.371], [6.949, 6.9, 11.403], [9.376, 2.261, 10.26], [9.77, 3.783, 9.773], [4.936, 7.294, 6.979], [5.049, 4.533, 11.796], [1.711, 2.02, 11.027], [6.409, 2.52, 7.786], [6.594, 1.3, 8.847], [6.242, 6.45, 7.426], [2.157, 3.242, 10.033], [8.523, 5.543, 8.405], [9.756, 7.953, 11.29], [10.264, 0.127, 6.226], [8.122, 1.498, 9.51], [2.394, 7.208, 16.794], [2.156, 8.102, 10.234], [6.464, 5.37, 11.721], [6.096, 8.094, 12.111], [9.132, 2.937, 5.89], [0.816, 5.0, 5.814], [6.099, 10.469, 8.036], [2.076, 5.714, 9.407], [6.217, 2.586, 6.16], [9.75, 4.507, 8.279], [2.162, 6.124, 11.999], [9.269, 3.171, 7.494], [0.504, 5.069, 7.412], [4.152, 6.164, 6.102], [0.719, 6.55, 5.249], [4.469, 9.19, 10.292], [3.755, 4.588, 6.333], [4.391, 5.446, 13.029], [2.544, 9.824, 8.407], [3.454, 4.271, 7.896], [10.506, 6.607, 10.716], [7.463, 6.754, 8.418], [4.931, 2.921, 12.103], [1.41, 2.156, 12.557], [3.888, 0.28, 6.413], [4.923, 3.544, 5.834], [3.302, 8.702, 9.286], [9.679, 10.195, 7.689], [0.83, 10.135, 18.514], [3.573, 2.302, 22.267], [0.848, 2.294, 22.462], [4.978, 7.544, 22.757], [3.606, 0.546, 24.218], [8.857, 0.546, 24.218], [2.799, 5.942, 20.226], [4.758, 7.326, 20.685], [0.841, 5.791, 22.466], [8.851, 4.045, 24.233], [3.73, 9.085, 18.164], [7.61, 0.652, 20.484], [2.201, 3.909, 19.76], [9.046, -0.047, 16.318], [10.224, 4.041, 22.757], [3.602, 4.043, 24.228], [1.167, 0.539, 24.277], [9.768, 7.63, 20.566], [3.565, 5.788, 22.27], [6.159, 6.83, 17.776], [8.815, 5.789, 22.272], [9.053, 5.695, 20.086], [8.824, 2.305, 22.272], [0.848, 9.289, 22.458], [4.714, 0.612, 20.562], [9.485, 4.777, 18.343], [2.315, 2.294, 23.849], [8.854, 7.542, 24.222], [3.467, 3.513, 16.954], [6.413, 7.549, 24.287], [5.859, 5.633, 19.334], [1.412, 8.119, 18.217], [1.121, 6.126, 18.902], [10.06, 3.98, 20.698], [4.978, 4.045, 22.757], [7.566, 2.297, 23.854], [6.094, 9.293, 22.465], [6.303, 0.064, 17.079], [10.212, 0.666, 20.551], [2.309, 9.195, 15.269], [3.93, 5.865, 18.776], [7.391, 6.935, 20.081], [6.063, 9.19, 19.356], [1.163, 7.542, 24.282], [7.597, 1.502, 16.192], [6.417, 0.545, 24.28], [10.229, 7.54, 22.754], [6.41, 4.045, 24.286], [8.062, 8.846, 20.32], [4.983, 0.547, 22.753], [3.602, 7.542, 24.224], [7.561, 5.794, 23.857], [6.099, 2.298, 22.464], [6.265, 0.714, 19.024], [6.091, 5.797, 22.471], [4.017, 9.1, 20.114], [3.572, 9.292, 22.269], [8.674, 2.512, 20.027], [0.804, 4.209, 18.168], [2.138, 1.093, 19.955], [2.314, 9.289, 23.849], [10.172, 8.243, 17.037], [8.824, 9.292, 22.27], [3.595, 2.538, 20.178], [1.16, 4.041, 24.283], [10.234, 0.541, 22.752], [7.564, 9.294, 23.851], [2.27, 8.002, 20.086], [7.741, 1.935, 18.271], [2.31, 5.789, 23.853], [7.517, 4.222, 20.074], [5.616, 8.607, 17.261], [5.724, 2.486, 16.131], [4.52, 7.985, 15.662], [8.835, 2.396, 11.887], [8.578, 9.382, 18.508], [10.66, 2.137, 18.707], [7.69, 8.347, 16.384], [9.714, 4.078, 15.423], [3.118, 1.132, 10.929], [0.734, 0.853, 19.404], [9.851, 3.308, 14.011], [4.885, 3.177, 17.229], [8.473, 2.748, 13.341], [6.721, 5.651, 15.265], [2.96, 7.886, 15.528], [8.657, 3.219, 16.172], [4.746, 4.133, 20.645], [3.699, 8.19, 12.662], [5.037, 0.122, 12.337], [0.586, 0.162, 13.822], [8.882, 9.071, 16.999], [9.262, 5.477, 15.235], [4.817, 2.159, 18.514], [5.817, 4.293, 17.731], [7.397, 3.744, 13.551], [11.06, 3.92, 16.166]]}, "run_times": ["melt and quench of 2 cells with the learned potential PET-MAD, 64 runs (169 atoms): 2,009 to 7,471 s each on 4 vCPUs (AMD EPYC, Intel Xeon).", "r²SCAN relaxation, 128 runs (169 atoms): 152 to 1,384 s each on 16 vCPUs (AMD EPYC, Intel Xeon).", "HSE06 single point, 4 runs (169 atoms): 619 to 763 s each on 16 vCPUs (AMD EPYC)."]}